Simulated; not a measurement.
{"material": "amorphous Sn₆₆Ga₁₈In₁₆ oxide", "family": "amorphous oxide semiconductors", "design": {"base": "Sn", "second": "Ga", "second_percent": 18, "third": "In", "third_percent": 16, "fourth": null, "fourth_percent": 0}, "nominal_atomic_percent": {"Ga": 6.36, "In": 5.65, "O": 64.66, "Sn": 23.32}, "method": "One cell of this glass, which learned potentials quenched from the melt and DFT then relaxed. One cell's values scatter about the glass's. Springs kept the hot anions from pairing. So fast a quench leaves more disorder than a real glass has, and the composition may really crystallise or unmix. VASP then calculated the cells in r²SCAN+rVV10 at one k-point, without spin. A cell counts as relaxed if no force is over 0.15 eV/Å. A learned potential proposes how the ions follow a strain or a field, and directions in which it slides are pinned. That can leave one cell's modulus a fifth too high. The moduli are Voigt's averages, an upper bound. Neighbours are counted within 1.32 times the cation's usual distance to its three nearest anions, and their means are over the cations. The mean bond length averages each kind of bond's median. The formation energy is from the elements' crystals and molecules, whose runs had their own cutoff and k-meshes, with no correction. The electrons' responses are plain r²SCAN's. ε∞ is from our DFT code, by perturbation theory on a 3×3×3 mesh, with the cells as VASP had relaxed them. The ions' part of κ is VASP's, with Born charges from a finite field at one k-point. The spectrum is VASP's, of independent electrons on a 3×3×3 mesh, with the empty bands raised by HSE06's shift. Tauc's line is fitted where α is 30,000 to 200,000 per cm, and no gap is given where it ends well below the cells' lowest transitions. The index is at 633 nm, from our DFT code's ε∞, with that spectrum's dispersion.", "check_against_measurements": {"summary": "Against measurements on dense films and bulk glasses of oxides and oxynitrides, this method's mean error, and its root-mean-square error in a change, were: density 1% low and 5% (45 cases); Young's modulus 18% low and 21% (29 cases); index 1% high and 3% (34 cases); dielectric constant κ 3% low and 37% (76 cases); Tauc gap 13% low and 23% (31 cases, and 1 with no value). Over amorphous materials of all sorts, they were 1% high and 2% for 50 bond lengths, and 1% high and 13% for 53 coordination numbers. No formation energy or thermal conductivity was compared. Those cases had ε∞ from VASP's finite field at one k-point, so the index and κ with our DFT code's ε∞ haven't been compared with measurements.", "properties": {"density": {"bar": "met", "least_change_taken_as_resolved": "12%"}, "Young's modulus": {"bar": "missed, with an error in a change of 21% (23% among films), against a bar of 11% and 64% for predicting no change", "least_change_taken_as_resolved": "26%"}, "refractive index": {"bar": "missed, with an error in a change of 4.1% among films, against a bar of 3.5% and 19% for predicting no change", "least_change_taken_as_resolved": "7%"}, "dielectric constant κ": {"bar": "missed, with an error in a change of 37% (45% among films), against a bar of 15% and 90% for predicting no change", "least_change_taken_as_resolved": "57%"}, "mean bond length": {"bar": "missed, with an error in a change of 2.7% among films, against a bar of 2% and 22% for predicting no change", "least_change_taken_as_resolved": "4%"}, "mean coordination number": {"bar": "missed, with an error in a change of 13% (15% among films), against a bar of 10% and 69% for predicting no change", "least_change_taken_as_resolved": "17%"}}}, "atoms_in_the_cell": {"Ga": 6, "In": 6, "O": 64, "Sn": 23}, "density_g_per_cm3": 6.366, "youngs_modulus_gpa": 122.609, "mean_coordination": 5.486, "mean_bond_length_angstrom": 2.052, "formation_energy_ev_per_atom": -1.783, "static_dielectric_constant": 14.291, "refractive_index": 2.112, "bulk_modulus_gpa": 112.08, "shear_modulus_gpa": 46.525, "electronic_dielectric_constant": 4.216, "hse06_gap_between_levels_at_gamma_ev": 2.066, "failures": [], "structure_from_the_learned_potential": {"cubic_cell_side_angstrom": 10.816, "positions_angstrom": {"Ga": [[3.567, 2.375, 2.748], [2.738, 2.557, 5.583], [0.063, 7.095, 9.622], [10.105, 1.881, 2.063], [2.735, 8.981, 9.749], [0.894, 7.756, 6.605]], "In": [[4.804, 10.02, 3.83], [1.361, 4.941, 4.381], [2.063, 10.73, 1.858], [3.977, 7.435, 5.578], [7.9, 0.281, 8.245], [7.23, 1.355, 1.682]], "O": [[8.988, 6.838, 9.433], [9.002, 9.965, 3.824], [2.267, 3.107, 3.849], [10.544, 3.488, 1.456], [4.014, 5.453, 8.314], [6.469, 8.474, 3.921], [10.505, 8.08, 7.956], [6.158, 3.479, 7.514], [9.73, 3.382, 6.994], [7.173, 3.388, 4.98], [4.566, 9.451, 5.975], [7.695, 2.136, 9.122], [2.613, 7.636, 7.02], [3.569, 5.586, 4.266], [9.764, 4.064, 9.501], [5.517, 6.032, 5.987], [1.493, 6.36, 2.636], [6.332, 0.336, 4.716], [1.744, 3.894, 6.369], [0.063, 8.666, 0.054], [6.154, 0.796, 10.522], [0.72, 9.547, 5.89], [5.525, 6.044, 2.552], [5.906, 8.15, 0.654], [7.399, 5.668, 4.048], [5.716, 0.821, 7.582], [1.021, 1.971, 8.417], [2.035, 7.378, 10.146], [3.865, 5.726, 0.691], [5.124, 3.448, 2.65], [7.501, 3.386, 1.053], [9.126, 0.794, 0.878], [4.779, 3.523, 10.49], [1.841, 3.839, 9.88], [0.29, 6.382, 5.531], [8.116, 1.311, 6.339], [3.365, 0.625, 3.425], [0.999, 5.791, 8.539], [8.702, 1.857, 3.274], [10.736, 1.182, 5.533], [8.582, 8.278, 1.402], [4.562, 2.934, 5.307], [3.278, 9.557, 0.655], [9.451, 6.732, 3.191], [3.76, 1.386, 9.007], [7.552, 5.921, 0.938], [6.941, 4.882, 9.474], [10.557, 6.111, 0.493], [8.218, 5.606, 7.002], [8.702, 7.785, 5.621], [10.006, 0.053, 8.464], [0.598, 0.966, 2.921], [0.958, 0.487, 0.043], [2.084, 10.084, 8.41], [6.633, 7.452, 8.557], [7.606, 9.454, 7.078], [0.809, 9.152, 2.766], [10.082, 4.188, 4.417], [2.645, 0.896, 6.387], [8.152, 9.603, 9.811], [5.808, 10.708, 2.06], [4.495, 9.396, 9.177], [3.003, 1.773, 1.102], [3.661, 8.264, 3.558]], "Sn": [[8.499, 7.662, 7.615], [8.222, 3.865, 8.244], [2.192, 1.912, 10.118], [5.611, 2.273, 9.225], [10.692, 7.578, 1.888], [9.157, 5.889, 5.044], [7.619, 9.591, 5.115], [3.488, 6.619, 2.473], [0.598, 3.906, 8.063], [5.22, 9.973, 0.267], [3.951, 10.546, 7.543], [9.19, 2.528, 5.125], [6.206, 1.939, 5.939], [0.026, 10.374, 4.211], [5.59, 4.677, 4.377], [7.411, 7.181, 2.693], [9.989, 10.369, 10.418], [9.206, 4.577, 0.553], [0.765, 0.342, 7.229], [5.82, 4.605, 0.963], [2.786, 5.576, 9.773], [5.889, 5.653, 7.924], [7.57, 7.732, 10.488]]}}, "structure_relaxed_by_dft": {"cubic_cell_side_angstrom": 10.824, "positions_angstrom": {"Ga": [[3.578, 2.378, 2.746], [2.737, 2.549, 5.576], [0.062, 7.104, 9.635], [10.121, 1.886, 2.059], [2.734, 8.985, 9.756], [0.896, 7.761, 6.615]], "In": [[4.812, 10.026, 3.835], [1.364, 4.946, 4.385], [2.072, 10.736, 1.865], [3.979, 7.436, 5.583], [7.903, 0.286, 8.26], [7.234, 1.358, 1.696]], "O": [[8.992, 6.837, 9.442], [9.009, 9.968, 3.83], [2.264, 3.117, 3.838], [10.576, 3.497, 1.455], [4.025, 5.514, 8.338], [6.476, 8.483, 3.928], [10.509, 8.097, 7.968], [6.147, 3.486, 7.522], [9.73, 3.399, 6.994], [7.179, 3.394, 4.988], [4.579, 9.453, 5.979], [7.7, 2.146, 9.131], [2.624, 7.663, 7.035], [3.582, 5.589, 4.254], [9.77, 4.064, 9.512], [5.51, 6.027, 5.992], [1.498, 6.372, 2.643], [6.346, 0.341, 4.715], [1.741, 3.89, 6.372], [0.06, 8.676, 0.061], [6.164, 0.794, 10.525], [0.701, 9.551, 5.896], [5.534, 6.055, 2.538], [5.902, 8.15, 0.646], [7.4, 5.672, 4.05], [5.719, 0.817, 7.586], [1.018, 1.97, 8.418], [2.033, 7.379, 10.169], [3.856, 5.709, 0.692], [5.139, 3.454, 2.646], [7.514, 3.385, 1.058], [9.126, 0.798, 0.878], [4.789, 3.514, 10.505], [1.855, 3.834, 9.877], [0.294, 6.383, 5.536], [8.121, 1.318, 6.354], [3.374, 0.627, 3.44], [0.993, 5.795, 8.539], [8.712, 1.863, 3.28], [10.74, 1.185, 5.538], [8.58, 8.285, 1.403], [4.567, 2.932, 5.302], [3.284, 9.556, 0.664], [9.456, 6.743, 3.194], [3.762, 1.393, 9.01], [7.565, 5.925, 0.938], [6.931, 4.886, 9.492], [10.57, 6.116, 0.501], [8.215, 5.609, 7.013], [8.707, 7.787, 5.628], [10.012, 0.058, 8.473], [0.605, 0.966, 2.924], [0.954, 0.488, 0.051], [2.08, 10.095, 8.418], [6.637, 7.456, 8.559], [7.628, 9.465, 7.09], [0.809, 9.159, 2.774], [10.088, 4.194, 4.416], [2.645, 0.886, 6.39], [8.161, 9.605, 9.819], [5.813, 10.71, 2.063], [4.499, 9.408, 9.183], [3.016, 1.765, 1.096], [3.668, 8.272, 3.555]], "Sn": [[8.506, 7.668, 7.625], [8.225, 3.872, 8.255], [2.191, 1.904, 10.121], [5.616, 2.269, 9.232], [10.704, 7.583, 1.895], [9.163, 5.893, 5.042], [7.626, 9.598, 5.124], [3.495, 6.629, 2.464], [0.593, 3.906, 8.065], [5.226, 9.98, 0.267], [3.953, 10.547, 7.544], [9.194, 2.534, 5.131], [6.209, 1.941, 5.944], [0.026, 10.385, 4.213], [5.596, 4.678, 4.378], [7.413, 7.187, 2.692], [9.997, 10.38, 10.428], [9.224, 4.58, 0.561], [0.76, 0.338, 7.234], [5.837, 4.608, 0.953], [2.779, 5.578, 9.783], [5.9, 5.655, 7.923], [7.576, 7.737, 10.496]]}}, "run_times": ["r²SCAN response to a field in our DFT code, 4 runs (99 to 102 atoms): 28 to 32 s each on one H100."]}